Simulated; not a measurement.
{"formula": "Cu15Al4Ge", "space_group": "P4/mmm", "property": "orbital make-up of the electronic states", "method": {"name": "r²SCAN, with Löwdin's projections of the states", "program": "our DFT code", "known_error": "In our tests on 61 crystals, our DFT code and VASP agreed within 0.05 eV on a centre and 1 point on a share nine times in ten, but another choice of orbitals often changes a share by 10 to 60% of itself, and typically moves a centre by 0.1 eV, or by 0.3 for an early metal's d and 0.7 for a metal's p."}, "notes": ["Our DFT code projects the states on free atoms' orbitals, made orthogonal by Löwdin's method, and our own script averages over energy, so counts and shares are approximate.", "A shell's centre is the mean energy of the middle 80% of its filled states, over all its element's atoms, and its marks are the means around their 10% and 90% points. Its count includes its share of the bonds, so a formally empty shell has one too.", "Energies are from the Fermi level, and states are counted down to −12 eV, or −17 for Al 3p, Ge 4s and Ge 4p. A shell may have gaps between its marks, so its centre is a mean and needn't be a level. Weight in a distant band can pull a mark far out, and the centre too.", "Densities of states are of both spins, and are converged to about 5%, except beside narrow peaks and in dips. Those at the Fermi level are averaged over about 0.1 eV, so beside a steep edge they take in its tail.", "The rest of the states lies in shells that aren't named, such as most elements' outer s, or in no orbital, as between the atoms. Most metals' empty p shells aren't projected on, so their neighbours' counts and shares take in part of that weight."], "values": {"filled_shells": {"Cu 3d": {"electrons_per_atom": 9.7, "centre_eV": -3.54, "lower_mark_eV": -4.9, "upper_mark_eV": -2.4}, "Al 3p": {"electrons_per_atom": 2.7, "centre_eV": -4.15, "lower_mark_eV": -7.8, "upper_mark_eV": -0.6}, "Ge 4s": {"electrons_per_atom": 1.6, "centre_eV": -9.2, "lower_mark_eV": -11.8, "upper_mark_eV": -2.1}, "Ge 4p": {"electrons_per_atom": 3.5, "centre_eV": -4.27, "lower_mark_eV": -7.5, "upper_mark_eV": -0.6}}, "states_at_the_fermi_level_per_eV_per_atom": 0.26, "mean_states_per_eV_per_atom_in_ranges_from_the_fermi_level": {"−1.5 to 0 eV": 0.35, "−0.3 to 0 eV": 0.25, "0 to 0.3 eV": 0.27, "0 to 1.5 eV": 0.23}, "shares_at_the_fermi_level_percent": {"Al 3p": 36, "Cu 3d": 24, "Ge 4p": 9, "Ge 4s": 1, "the rest": 30}, "states_at_the_fermi_level_per_eV_per_atom_of_its_element": {"Cu 3d": 0.084, "Al 3p": 0.48, "Ge 4s": 0.062, "Ge 4p": 0.47}}, "structure": {"cell": {"a": 3.65, "c": 18.201}, "sites": [["Cu", "1a", 0, 0, 0], ["Cu", "2e", 0, 0.5, 0.5], ["Cu", "2g", 0, 0, 0.2003], ["Cu", "2g", 0, 0, 0.4002], ["Cu", "4i", 0, 0.5, 0.1009], ["Cu", "4i", 0, 0.5, 0.3006], ["Al", "2h", 0.5, 0.5, 0.2012], ["Al", "2h", 0.5, 0.5, 0.4005], ["Ge", "1c", 0.5, 0.5, 0]], "relaxed_in": "r²SCAN", "starting_structure": "a calculated one from the Alexandria database"}, "ground_state": {"method": "r²SCAN", "program": "our DFT code", "energy_above_hull_meV_per_atom": 18, "magnetic_order": "none"}, "notes_on_the_results": {"notes": ["Within 1.5 eV of the Fermi level the density of states, per eV and atom and averaged over about 0.1 eV, is highest (0.46) at −1.20 eV. It stays above half of that from −1.73 to +0.83 eV, which reaches beyond those 1.5 eV. Within 1.5 eV of the Fermi level it is lowest (0.19) at +1.15 eV."]}, "run_times": {"this_property": ["Our DFT code, r²SCAN single point with density of states (20 atoms, 300 k-points, 1,296-point k-mesh for the density of states): 1.9 min on 16 vCPUs (Intel Xeon)."]}}